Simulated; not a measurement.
{"formula": "AgGaO2", "space_group": "R3m", "property": "refractive index and optical absorption", "method": {"name": "r²SCAN by independent particles, moved to HSE06's gap, without excitons, local fields, phonons or spin–orbit coupling", "program": "dft", "known_error": "In our tests on 54 crystals with direct gaps over 1.2 eV, it missed the refractive index measured below the gap by 3% on average, while Abbe numbers were about a quarter too high, and absorption near the edge was often only half the measured."}, "notes": ["The onsets share the error of HSE06's gap. In our tests on 80 compounds of Cu or Ag, HSE06 missed the measured gap by 0.35 eV on average, and was usually too narrow.", "The remaining notes are on the crystal's structure and ground state.", "r²SCAN puts Cu's and Ag's filled d levels too high, so such a compound's gap is typically 0.8 to 1.5 eV too narrow, and can close."], "caution": "The crystal's structure or ground state is in some doubt; see the notes after the results.", "structure": {"cell": {"a": 2.959, "c": 18.361}, "sites": [["Ag", "3a", 0, 0, 0], ["Ga", "3a", 0, 0, 0.162], ["O", "3a", 0, 0, 0.4366], ["O", "3a", 0, 0, 0.8821]], "relaxed_in": "r²SCAN", "starting_structure": "a calculated one from the Alexandria database"}, "values": {"refractive_index_at_long_wavelengths": 2.23, "electronic_permittivity": 4.99, "refractive_index_at_589_nm": 2.35, "refractive_index_at_589_nm_by_polarisation": {"across c": 2.33, "along c": 2.39}, "birefringence_at_long_wavelengths": 0.048, "birefringence_at_589_nm": 0.057, "abbe_number": null, "onset_of_direct_absorption_at_1_per_μm_eV": 2.62, "onset_above_band_gap_eV": 0.81, "onset_of_direct_absorption_at_10_per_μm_eV": 3.67, "direct_absorption_at_589_nm_per_μm": 0, "efficiency_of_an_ideal_solar_cell_0.5_μm_thick_by_direct_absorption_percent": 6.3}, "ground_state": {"method": "r²SCAN", "program": "dft", "energy_above_hull_meV_per_atom": 81, "magnetic_order": "none"}, "notes_on_the_results": {"notes": ["Every transition is moved up by 0.96 eV, which makes the least direct gap 2.61 eV, as in HSE06. The band gap in HSE06 is 1.81 eV, and without phonons nothing is absorbed between the two.", "The transition across r²SCAN's least direct gap, at Γ, is allowed: its Kane energy 2|p|²/m is 2.98 eV, as a mean over polarisations (4.5 across c and 0.00 along c). That is summed over the 2 transitions within about 0.03 eV of the lowest.", "Some polarisation reaches 1 per μm at 2.61 eV, and at 3.08 eV all of them do, a spread of 0.47 eV. By axis, it is first reached at 2.61 eV across c and 3.08 eV along c.", "Up to 10 eV, the mean ε₂, smoothed by 0.1 eV, has a peak of 6.4 at 5.9 eV.", "The mean index rises by 0.1447 from 656 to 486 nm, for an Abbe number of 9.3, which doesn't count, since the crystal absorbs at or near those wavelengths.", "Sunlight (AM1.5G) offers 19.3 mA/cm² above the band gap of 1.81 eV, of which a film 500 nm thick on a mirror, with no reflection at its front, absorbs 4.7 by direct transitions. With only the radiative loss of a perfect absorber with that gap, a film's efficiency would be 6.3%. With so indirect a gap a real film also absorbs with a phonon's help, as silicon does, and could be far more efficient.", "The remaining notes are on the crystal's structure and ground state.", "The crystal lies 81 meV per atom above another structure of this formula, one from the Materials Project in space group P6_3/mmc."]}, "run_times": {"this_property": ["HSE06 single point with band energies (4 atoms, 432 k-points, bands at 3 k-points): 16 s on 16 vCPUs (AMD EPYC).", "r²SCAN single point with independent-particle optics (4 atoms, 722 k-points, 361-point k-mesh for the optics, 34 bands, k·p interpolation between the k-points): 11 s on 4 vCPUs (AMD EPYC).", "r²SCAN single point with independent-particle optics (4 atoms, 722 k-points, 1 k-point for the optics, 7 empty bands): 7 s on 4 vCPUs (AMD EPYC).", "Together these used 5.5 vCPU-minutes."]}}